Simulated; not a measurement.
{"series": "Substitutes for Al, and its vacancy, at the 30° Shockley partial (Sb core) in AlSb", "what_changes": "the defect", "about": "These values are gathered from the members' own records, and the series may have further members that aren't given here. A pair of members is compared in the methods that have both. The methods disagree on it if two put it in opposite orders, each by more than any stated margin, and it's otherwise too close to tell if one is within that margin. Signs are counted likewise. A percentage is null where the mean size is within the margin. Agreement between methods doesn't show that they're right.", "quantities": [{"quantity": "the binding energy at the best place found, with the Fermi level at mid-gap unless a note says otherwise, in eV (positive for attraction)", "methods_and_checks": ["Plane-wave PAW DFT, on periodic arrays of dislocations 1 to 4 nm apart. r²SCAN relaxed the structures, and the other methods are single points. This kind of calculation missed its small check against measurements. In Si, r²SCAN binds neutral O 44% and neutral B 90% more strongly than measured, and neutral Au 53% more weakly, though measurements average over sites. A weaker check of sites, mostly against images of nitride alloys, passed with 9 of 10: in eight cases in GaN, AlN and diamond (four from one experiment) r²SCAN puts the solute on the observed side of the core, as its size alone would, and in GaN it picks the dislocation that gathers more Al, but not the one that gathers more Mg. Binding energies in other hosts, and the charge levels, are unchecked."], "members": [{"member": "vacancy", "note": "Its charge is −2 at the core and −2 in the perfect crystal. Its record lists doubts.", "r²SCAN": 1.08, "HSE06": 1.12, "dielectric-dependent r²SCAN hybrid": 1.13}, {"member": "Be", "note": "Its charge is −1 at the core and −1 in the perfect crystal. Its record lists doubts."}, {"member": "B", "r²SCAN": 0.27, "HSE06": 0.28, "dielectric-dependent r²SCAN hybrid": 0.28}, {"member": "C", "note": "Its charge is −1 at the core and 0 in the perfect crystal. The guest has left its site and is bonded to Al, as when it changes places with a neighbour, both at the core and in the perfect crystal. Its record lists doubts.", "r²SCAN": 1.1, "HSE06": 1.11, "dielectric-dependent r²SCAN hybrid": 1.11}, {"member": "Mg", "note": "Its charge is −1 at the core and −1 in the perfect crystal. Its record lists doubts.", "HSE06": 0.47, "dielectric-dependent r²SCAN hybrid": 0.48}, {"member": "Si", "note": "Its charge is −1 at the core and +1 in the perfect crystal. Its record lists doubts."}, {"member": "P", "note": "The guest has left its site and is bonded to Al, as when it changes places with a neighbour, both at the core and in the perfect crystal.", "r²SCAN": 0.74}, {"member": "Ti", "note": "Its charge is −2 at the core and 0 in the perfect crystal. Its record lists doubts."}, {"member": "Cr", "note": "Its charge is −1 at the core and −1 in the perfect crystal. Its record lists doubts.", "r²SCAN": 0.94, "HSE06": 0.97, "dielectric-dependent r²SCAN hybrid": 0.97}, {"member": "Mn", "note": "Its charge is −1 at the core and −1 in the perfect crystal. Its record lists doubts.", "r²SCAN": 0.44, "HSE06": 0.47}, {"member": "Fe", "note": "Its charge is −1 at the core and −1 in the perfect crystal. Its record lists doubts.", "r²SCAN": 0.5, "HSE06": 0.48, "dielectric-dependent r²SCAN hybrid": 0.5}, {"member": "Ni", "note": "Its charge is −1 at the core and −1 in the perfect crystal. Its record lists doubts.", "r²SCAN": 0.53, "HSE06": 0.55, "dielectric-dependent r²SCAN hybrid": 0.53}, {"member": "Cu", "note": "Its charge is −2 at the core and −2 in the perfect crystal. Its record lists doubts."}, {"member": "Zn", "note": "Its charge is −1 at the core and −1 in the perfect crystal. Its record lists doubts.", "r²SCAN": 0.3}, {"member": "Ga", "r²SCAN": 0.03, "HSE06": 0.02, "dielectric-dependent r²SCAN hybrid": 0.03}, {"member": "Ge", "note": "Its charge is −1 at the core and +1 in the perfect crystal. Its record lists doubts."}, {"member": "As", "note": "The guest has left its site and is bonded to Al, as when it changes places with a neighbour, both at the core and in the perfect crystal.", "r²SCAN": 0.78, "HSE06": 0.81, "dielectric-dependent r²SCAN hybrid": 0.81}, {"member": "Cd", "note": "Its charge is −1 at the core and −1 in the perfect crystal. Its record lists doubts.", "HSE06": 0.45, "dielectric-dependent r²SCAN hybrid": 0.45}, {"member": "In", "r²SCAN": 0.14, "HSE06": 0.14, "dielectric-dependent r²SCAN hybrid": 0.14}, {"member": "Sn", "note": "Its charge is −1 at the core and +1 in the perfect crystal. Its record lists doubts."}, {"member": "Sb", "note": "Its charge is −2 at the core and +1 in the perfect crystal. Its record lists doubts.", "r²SCAN": 1.03, "HSE06": 0.85, "dielectric-dependent r²SCAN hybrid": 0.95}, {"member": "Au", "note": "Its charge is −1 at the core and −2 in the perfect crystal. Its record lists doubts.", "r²SCAN": 0.79, "HSE06": 0.78, "dielectric-dependent r²SCAN hybrid": 0.8}]}]}